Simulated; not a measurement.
{"formula": "Sc5MgAu4", "space_group": "P4/mmm", "property": "orbital make-up of the electronic states", "method": {"name": "r²SCAN, with Löwdin's projections of the states", "program": "our DFT code", "known_error": "In our tests on 61 crystals, our DFT code and VASP agreed within 0.05 eV on a centre and 1 point on a share nine times in ten, but another choice of orbitals often changes a share by 10 to 60% of itself, and typically moves a centre by 0.1 eV, or by 0.3 for an early metal's d and 0.7 for a metal's p."}, "notes": ["Our DFT code projects the states on free atoms' orbitals, made orthogonal by Löwdin's method, and our own script averages over energy, so counts and shares are approximate.", "A shell's centre is the mean energy of the middle 80% of its filled states, over all its element's atoms, and its marks are the means around their 10% and 90% points. Its count includes its share of the bonds, so a formally empty shell has one too.", "Energies are from the Fermi level, and states are counted down to −12 eV, or −17 for Sc 3d. A shell may have gaps between its marks, so its centre is a mean and needn't be a level. Weight in a distant band can pull a mark far out, and the centre too.", "Densities of states are of both spins, and are converged to about 5%, except beside narrow peaks and in dips. Those at the Fermi level are averaged over about 0.1 eV, so beside a steep edge they take in its tail.", "The rest of the states lies in shells that aren't named, such as most elements' outer s, or in no orbital, as between the atoms. Most metals' empty p shells aren't projected on, so their neighbours' counts and shares take in part of that weight.", "The d shell of Sc is wide enough to take in part of the neighbours' states, so its weight in the filled states and at the Fermi level can be too high.", "These states are calculated without spin–orbit coupling, which would split Au 5d."], "structure": {"cell": {"a": 3.432, "c": 17.04}, "sites": [["Sc", "1a", 0, 0, 0], ["Sc", "2g", 0, 0, 0.1944], ["Sc", "2g", 0, 0, 0.3869], ["Mg", "1d", 0.5, 0.5, 0.5], ["Au", "2h", 0.5, 0.5, 0.0987], ["Au", "2h", 0.5, 0.5, 0.2971]], "relaxed_in": "r²SCAN", "starting_structure": "a calculated one from the Alexandria database"}, "values": {"filled_shells": {"Sc 3d": {"electrons_per_atom": 1.9, "centre_eV": -2.13, "lower_mark_eV": -5.6, "upper_mark_eV": -0.2}, "Au 5d": {"electrons_per_atom": 9.6, "centre_eV": -5.22, "lower_mark_eV": -5.9, "upper_mark_eV": -4.2}}, "states_at_the_fermi_level_per_eV_per_atom": 0.69, "mean_states_per_eV_per_atom_in_ranges_from_the_fermi_level": {"−1.5 to 0 eV": 0.6, "−0.3 to 0 eV": 0.59, "0 to 0.3 eV": 0.89, "0 to 1.5 eV": 1.22}, "shares_at_the_fermi_level_percent": {"Sc 3d": 67, "Au 5d": 6, "the rest": 27}, "states_at_the_fermi_level_per_eV_per_atom_of_its_element": {"Sc 3d": 0.92, "Au 5d": 0.1}}, "ground_state": {"method": "r²SCAN", "program": "our DFT code", "energy_above_hull_meV_per_atom": 63, "magnetic_order": "none"}, "notes_on_the_results": {"notes": ["Within 1.5 eV of the Fermi level the density of states, per eV and atom and averaged over about 0.1 eV, is highest (1.59) at +1.30 eV. Within 1.5 eV of the Fermi level it is lowest (0.37) at the lower end of that range."]}, "run_times": {"this_property": ["Our DFT code, r²SCAN single point with density of states (10 atoms, 300 k-points, 1,444-point k-mesh for the density of states): 15 s on 16 vCPUs (AMD EPYC)."]}}